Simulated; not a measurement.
{"formula": "BaPdGe2", "space_group": "Cmcm", "property": "optical response and colour of a metal", "method": {"name": "r²SCAN", "program": "dft", "known_error": "In our tests on 21 metals, its reflectance near 633 nm missed the measured one by 4 percentage points in the median, but by 19 to 28 in copper, TiN and AuAl₂, and in an earlier test by 38 in VN."}, "notes": ["The spectrum is that of independent particles, without local fields or spin–orbit coupling. The free electrons' damping isn't calculated, but taken as 0.1 eV. The transitions between bands are smeared by 0.1 eV, and their lifetimes, which would smooth peaks and dips, are left out.", "A reflectance is a flat surface's at normal incidence, and the colour is that of its mirror reflection in daylight. They and ε are means over polarisations. The film is free-standing and has that mean ε, and the sunlight is AM1.5G. The sphere is far smaller than the wavelength, and a value for a range is a mean over photon energy.", "The lowest plasmon is taken as the first energy at which ε₁ rises through zero with an ε₂ under 2, or under 5 if that zero is sharp. The strongest peak of energy loss can lie far higher. Over 8 eV ε₁ often grazes zero, so the plasmon can be many eV wide, and another zero could have counted. Its energy hasn't been tested against measurement."], "values": {"unscreened_plasma_energy_of_free_electrons_eV": 4.33, "least_unscreened_plasma_energy_over_polarisations_eV": 2.42, "polarisation_of_plasmon_and_onset": "along c", "lowest_plasmon_eV": 11.9, "interband_onset_eV": null, "reflectance_percent": {"450 nm": 38, "550 nm": 43, "633 nm": 50, "650 nm": 50}, "permittivity_at_633_nm": {"ε1": -1.8, "ε2": 12}, "interband_ε2": {"0.5 eV": 44, "0.75 eV": 31, "1 eV": 19, "1.25 eV": 16, "1.5 eV": 13, "2 eV": 11, "3 eV": 9.5, "5 eV": 6.7}, "plasmonic_quality_−ε1/ε2_at_633_nm": 0.15, "colour_CIELAB": {"L*": 72, "a*": 3, "b*": 6, "C*": 7}, "sunlight_absorbed_by_an_opaque_piece_percent": 46, "daylight_through_a_10_nm_film_percent": 40, "width_of_hyperbolic_range_eV": 0.0, "absorption_of_a_small_sphere_in_water_um2_per_um3": {"400 to 700 nm": 22, "700 to 1350 nm": 8.6}, "mean_interband_ε2_from_800_to_2500_nm": 23}, "structure": {"cell": {"a": 4.734, "b": 18.334, "c": 4.343}, "sites": [["Ba", "4c", 0, 0.1075, 0.25], ["Pd", "4c", 0, 0.3193, 0.25], ["Ge", "4c", 0, 0.4608, 0.25], ["Ge", "4c", 0, 0.7505, 0.25]], "relaxed_in": "r²SCAN", "starting_structure": "a calculated one from the Alexandria database"}, "ground_state": {"method": "r²SCAN", "program": "dft", "energy_above_hull_meV_per_atom": 39, "magnetic_order": "none"}, "notes_on_the_results": {"notes": ["The free electrons' plasma energy is 4.33 eV (4.5 along a, 2.4 along b and 5.5 along c). The plasmon is given for light polarised along c, where the crystal conducts best. That polarisation's ε₁ first rises through zero at 2.34 eV, but with an ε₂ of 12 that is too damped to count as a plasmon. The lowest zero that is sharp, or has little loss, is the plasmon at 11.90 eV.", "For light polarised along c, the ε₂ of the transitions between bands is already over 1 at 0.3 eV, the lowest energy that is looked at, so no onset is given. A clear window, in which it stays under 1 just above the plasmon, is looked for only where the plasmon lies under 5 eV.", "At 633 nm, by axis, ε is −5.0 + 11i along a, 2.5 + 12i along b and −3.0 + 13i along c. Depending on the polarisation, it reflects 55% along a, 42% along b and 52% along c, a contrast of 14 points by the unrounded values.", "The absorption of a small sphere of it in water has no strong, clear peak between 0.5 and 5 eV, but rises to 67 μm² per μm³ by 5 eV. The sphere's plasmon needs ε₁ near −3.5 and a small ε₂.", "From 1.63 eV to 5.35 eV, ε₁ is negative for one polarisation and positive for another, and that is the widest of several such stretches. But to count as hyperbolic it has to be larger in size than ε₂ in both, and no such range is 0.05 eV wide. Within that stretch it comes nearest at 3.13 eV, where ε is 1.7 + 7.2i along a, 2.9 + 9.9i along b and −2.9 + 10i along c.", "The remaining notes are on the crystal's structure and ground state.", "Another structure of this formula, one from Alexandria in space group Pmmn, lies 20 meV per atom below the crystal."]}, "run_times": {"this_property": ["r²SCAN single point with independent-particle optics (8 atoms, 320 k-points, 160-point k-mesh for the optics, 131 bands, k·p interpolation between the k-points): 76 s on 4 vCPUs (Intel Xeon)."]}}